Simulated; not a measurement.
{"formula": "TiNbMo4", "space_group": "Cmmm", "property": "Bader charges", "method": {"name": "r²SCAN, with Bader's analysis of the density", "program": "our DFT code", "known_error": "In our tests on over 100 crystals, our DFT code's and VASP's mean charges of an element differed by 0.01 e in the median, and by about 0.3 e at most, in perchlorates, where our DFT code's match a calculation with all the electrons."}, "notes": ["A Bader charge is not an oxidation state: in a salt it's usually smaller, and in an alloy it also counts how the atoms share the space.", "Our own script averages the atoms' charges, and gives any maximum of the density on a bond between two like atoms of a non-metal or metalloid to those atoms.", "Electrons between the atoms, as in an electride, count as an atom's unless the density has a maximum there."], "values": {"mean_charges_e": {"Ti": 1.19, "Nb": 0.48, "Mo": -0.42}, "mean_basin_volumes_Å3": {"Ti": 10.3, "Nb": 15.4, "Mo": 17.6}}, "structure": {"cell": {"a": 4.473, "b": 9.609, "c": 4.469}, "sites": [["Ti", "2a", 0, 0, 0], ["Nb", "2c", 0.5, 0, 0.5], ["Mo", "4i", 0, 0.3268, 0], ["Mo", "4j", 0, 0.171, 0.5]], "relaxed_in": "r²SCAN", "starting_structure": "a calculated one from the Alexandria database"}, "ground_state": {"method": "r²SCAN", "program": "our DFT code", "energy_above_hull_meV_per_atom": 0, "magnetic_order": "none"}, "run_times": {"this_property": ["Our DFT code, r²SCAN single point with Bader charges (6 atoms, 900 k-points): 29 s on 4 vCPUs (AMD EPYC)."]}}